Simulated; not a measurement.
{"material": "amorphous Al₅₄P₂₃Si₂₃ oxide", "family": "silicate glasses and oxynitrides", "design": {"base": "Al", "second": "Si", "second_percent": 23, "third": "P", "third_percent": 23, "fourth": null, "fourth_percent": 0, "nitrogen": 0}, "nominal_atomic_percent": {"Al": 18.98, "O": 64.85, "P": 8.08, "Si": 8.08}, "method": "One cell of this glass, which learned potentials quenched from the melt and DFT then relaxed. One cell's values scatter about the glass's. Springs kept the hot anions from pairing. So fast a quench leaves more disorder than a real glass has, and the composition may really crystallise or unmix. VASP then calculated the cells in r²SCAN+rVV10 at one k-point, without spin. A cell counts as relaxed if no force is over 0.15 eV/Å. A learned potential proposes how the ions follow a strain or a field, and directions in which it slides are pinned. That can leave one cell's modulus a fifth too high. The moduli are Voigt's averages, an upper bound. Neighbours are counted within 1.32 times the cation's usual distance to its three nearest anions, and their means are over the cations. The mean bond length averages each kind of bond's median. The formation energy is from the elements' crystals and molecules, whose runs had their own cutoff and k-meshes, with no correction. The electrons' responses are plain r²SCAN's. The spectrum is of independent electrons on a finer mesh, with the empty bands raised by HSE06's shift. Tauc's line is fitted where α is 30,000 to 200,000 per cm, and no gap is given where it ends well below the cells' lowest transitions. The index is at 633 nm, from ε∞ in a finite field, with that spectrum's dispersion.", "check_against_measurements": {"summary": "Against measurements on dense films and bulk glasses of oxides and oxynitrides, this method's mean error, and its root-mean-square error in a change, were: density 1% low and 5% (45 cases); Young's modulus 18% low and 21% (29 cases); index 1% high and 3% (34 cases); dielectric constant κ 3% low and 37% (76 cases); Tauc gap 13% low and 23% (31 cases, and 1 with no value). Over amorphous materials of all sorts, they were 1% high and 2% for 50 bond lengths, and 1% high and 13% for 53 coordination numbers. No formation energy or thermal conductivity was compared.", "properties": {"density": {"bar": "met", "least_change_taken_as_resolved": "12%"}, "Young's modulus": {"bar": "missed, with an error in a change of 21% (23% among films), against a bar of 11% and 64% for predicting no change", "least_change_taken_as_resolved": "26%"}, "refractive index": {"bar": "missed, with an error in a change of 4.1% among films, against a bar of 3.5% and 19% for predicting no change", "least_change_taken_as_resolved": "7%"}, "dielectric constant κ": {"bar": "missed, with an error in a change of 37% (45% among films), against a bar of 15% and 90% for predicting no change", "least_change_taken_as_resolved": "45%"}, "Tauc gap": {"bar": "missed, with an error in a change of 23%, against a bar of 9% and 39% for predicting no change", "least_change_taken_as_resolved": "26%"}, "mean bond length": {"bar": "missed, with an error in a change of 2.7% among films, against a bar of 2% and 22% for predicting no change", "least_change_taken_as_resolved": "4%"}, "mean coordination number": {"bar": "missed, with an error in a change of 13% (15% among films), against a bar of 10% and 69% for predicting no change", "least_change_taken_as_resolved": "17%"}}}, "atoms_in_the_cell": {"Al": 20, "O": 66, "P": 8, "Si": 8}, "density_g_per_cm3": 2.628, "youngs_modulus_gpa": 92.744, "mean_coordination": 4.194, "mean_bond_length_angstrom": 1.697, "formation_energy_ev_per_atom": -2.933, "static_dielectric_constant": 5.282, "refractive_index": 1.552, "tauc_gap_ev": 6.54, "bulk_modulus_gpa": 52.88, "shear_modulus_gpa": 38.397, "electronic_dielectric_constant": 2.381, "hse06_gap_between_levels_at_gamma_ev": 6.018, "failures": [], "structure_from_the_learned_potential": {"cubic_cell_side_angstrom": 10.923, "positions_angstrom": {"Al": [[1.323, 2.635, 3.945], [9.706, 2.574, 5.695], [4.027, 2.076, 8.186], [8.49, 10.751, 1.386], [2.867, 10.572, 0.628], [3.276, 5.992, 5.877], [9.378, 6.713, 4.248], [8.176, 6.437, 9.671], [8.701, 5.288, 6.793], [5.724, 3.263, 2.689], [7.721, 6.011, 2.368], [0.553, 6.627, 6.838], [10.648, 9.036, 2.792], [10.641, 10.514, 10.795], [6.444, 6.448, 5.434], [5.936, 1.281, 5.386], [7.115, 3.958, 0.46], [6.12, 7.68, 7.456], [3.835, 7.916, 10.551], [9.96, 5.063, 1.038]], "O": [[6.877, 4.517, 2.186], [5.316, 8.925, 8.324], [6.377, 8.392, 5.676], [3.515, 6.027, 4.093], [2.86, 9.284, 7.37], [8.947, 7.949, 9.248], [0.133, 3.667, 8.03], [10.589, 9.788, 9.212], [8.523, 1.183, 8.372], [2.269, 7.864, 0.453], [1.722, 5.14, 6.547], [4.165, 4.109, 2.555], [6.525, 6.657, 9.053], [9.069, 0.589, 10.795], [8.367, 5.592, 0.297], [4.878, 6.624, 6.512], [0.478, 10.571, 3.188], [9.497, 5.855, 2.64], [4.505, 2.496, 9.774], [6.015, 2.523, 1.088], [7.547, 6.606, 6.837], [0.392, 6.236, 0.796], [0.153, 2.229, 2.732], [2.624, 5.898, 1.818], [1.953, 7.385, 5.959], [5.307, 2.476, 6.789], [8.768, 1.143, 2.489], [0.552, 6.037, 8.619], [9.862, 9.61, 1.278], [10.677, 8.149, 7.355], [1.875, 4.225, 3.505], [5.924, 2.343, 4.07], [5.212, 4.528, 8.062], [8.737, 3.624, 6.587], [6.546, 0.819, 10.168], [7.969, 3.026, 10.171], [7.284, 0.552, 6.139], [7.157, 7.509, 1.623], [7.583, 6.39, 4.117], [2.826, 10.135, 2.466], [9.17, 2.992, 4.06], [10.05, 6.044, 5.807], [0.649, 2.927, 5.596], [4.257, 0.633, 0.702], [6.353, 4.606, 5.724], [5.733, 8.814, 3.207], [1.053, 7.816, 2.608], [5.06, 10.765, 4.975], [6.949, 9.972, 1.418], [8.756, 9.688, 7.468], [5.008, 8.42, 0.855], [3.425, 9.551, 9.955], [1.273, 0.106, 0.25], [5.792, 4.821, 10.651], [1.949, 10.001, 4.966], [10.642, 4.315, 10.39], [9.159, 5.295, 8.6], [9.306, 3.428, 1.561], [9.665, 8.367, 3.985], [3.925, 8.486, 4.946], [2.346, 1.242, 3.876], [4.009, 6.497, 9.58], [9.851, 0.914, 6.161], [2.527, 2.712, 7.593], [4.214, 0.408, 8.056], [3.906, 4.275, 5.901]], "P": [[1.523, 6.984, 1.434], [1.943, 10.715, 3.565], [10.649, 4.82, 8.99], [6.207, 8.681, 1.758], [3.091, 5.023, 3.054], [9.561, 2.44, 2.7], [9.77, 8.869, 8.319], [5.239, 4.033, 6.567]], "Si": [[1.399, 3.588, 6.94], [8.596, 0.362, 6.986], [3.997, 9.827, 8.412], [2.664, 8.854, 5.849], [5.262, 1.598, 10.868], [5.301, 5.567, 9.376], [5.339, 9.232, 4.753], [7.997, 1.479, 9.836]]}}, "structure_relaxed_by_dft": {"cubic_cell_side_angstrom": 10.932, "positions_angstrom": {"Al": [[1.322, 2.627, 3.968], [9.702, 2.583, 5.696], [4.042, 2.078, 8.182], [8.501, 10.761, 1.391], [2.871, 10.574, 0.629], [3.275, 6.002, 5.891], [9.38, 6.724, 4.251], [8.182, 6.44, 9.675], [8.714, 5.3, 6.796], [5.732, 3.274, 2.686], [7.736, 6.013, 2.362], [0.548, 6.638, 6.842], [10.653, 9.042, 2.797], [10.645, 10.517, 10.801], [6.446, 6.447, 5.431], [5.924, 1.284, 5.386], [7.127, 3.962, 0.455], [6.129, 7.688, 7.456], [3.844, 7.929, 10.56], [9.975, 5.081, 1.039]], "O": [[6.9, 4.513, 2.187], [5.329, 8.931, 8.335], [6.376, 8.393, 5.68], [3.501, 6.042, 4.106], [2.874, 9.292, 7.374], [8.942, 7.949, 9.235], [0.141, 3.674, 8.052], [10.582, 9.783, 9.224], [8.528, 1.175, 8.379], [2.291, 7.862, 0.473], [1.716, 5.146, 6.556], [4.197, 4.165, 2.556], [6.534, 6.663, 9.05], [9.078, 0.578, 10.803], [8.376, 5.6, 0.298], [4.879, 6.626, 6.524], [0.486, 10.571, 3.187], [9.51, 5.868, 2.648], [4.519, 2.499, 9.772], [6.012, 2.532, 1.085], [7.547, 6.603, 6.837], [0.382, 6.273, 0.792], [0.154, 2.227, 2.755], [2.59, 5.889, 1.843], [1.956, 7.392, 5.979], [5.303, 2.487, 6.788], [8.781, 1.161, 2.471], [0.551, 6.046, 8.62], [9.871, 9.615, 1.282], [10.677, 8.154, 7.361], [1.913, 4.197, 3.53], [5.893, 2.346, 4.069], [5.229, 4.529, 8.066], [8.747, 3.637, 6.594], [6.553, 0.815, 10.182], [7.985, 3.019, 10.192], [7.263, 0.554, 6.159], [7.147, 7.5, 1.624], [7.585, 6.4, 4.114], [2.835, 10.151, 2.467], [9.169, 2.993, 4.062], [10.058, 6.053, 5.808], [0.637, 2.929, 5.611], [4.261, 0.626, 0.689], [6.346, 4.61, 5.72], [5.726, 8.802, 3.201], [1.054, 7.826, 2.617], [5.062, 10.77, 4.963], [6.968, 9.966, 1.435], [8.761, 9.696, 7.473], [5.021, 8.439, 0.845], [3.428, 9.559, 9.962], [1.274, 0.078, 0.247], [5.812, 4.826, 10.652], [1.957, 10.004, 4.961], [10.654, 4.341, 10.401], [9.172, 5.301, 8.606], [9.34, 3.446, 1.57], [9.671, 8.378, 3.996], [3.928, 8.485, 4.947], [2.344, 1.234, 3.888], [4.018, 6.504, 9.593], [9.837, 0.918, 6.149], [2.536, 2.71, 7.592], [4.231, 0.409, 8.062], [3.904, 4.288, 5.917]], "P": [[1.52, 6.995, 1.441], [1.948, 10.719, 3.565], [10.66, 4.831, 9.0], [6.212, 8.682, 1.758], [3.095, 5.03, 3.068], [9.575, 2.452, 2.702], [9.77, 8.874, 8.321], [5.239, 4.045, 6.572]], "Si": [[1.398, 3.588, 6.951], [8.589, 0.361, 6.988], [4.007, 9.836, 8.421], [2.67, 8.86, 5.852], [5.267, 1.598, 10.873], [5.312, 5.574, 9.38], [5.344, 9.234, 4.747], [8.011, 1.471, 9.846]]}}, "run_times": ["melt and quench on the learned potential PET-MAD-S 1.6 (with VASP's single points, to correct its pressure), 6 runs (97 to 102 atoms): 7,301 to 9,218 s each on 4 vCPUs (AMD EPYC).", "r²SCAN+rVV10 relaxation in VASP, 6 runs (97 to 102 atoms): 238 to 411 s each on 16 vCPUs (AMD EPYC, Intel Xeon).", "r²SCAN response to a field in VASP, 4 runs (97 to 102 atoms): 539 to 1,636 s each on 16 vCPUs (AMD EPYC, Intel Xeon).", "r²SCAN+rVV10 force constants in VASP, 4 runs (97 to 102 atoms): 433 to 1,161 s each on 16 vCPUs (AMD EPYC, Intel Xeon).", "r²SCAN+rVV10 elastic constants in VASP, 6 runs (97 to 102 atoms): 563 to 1,877 s each on 16 vCPUs (AMD EPYC, Intel Xeon).", "HSE06 levels in VASP, 4 runs (97 to 102 atoms): 89 to 182 s each on 16 vCPUs (AMD EPYC, Intel Xeon).", "r²SCAN optical spectrum in VASP, 4 runs (97 to 102 atoms): 284 to 1,060 s each on 16 vCPUs (AMD EPYC, Intel Xeon).", "r²SCAN response to a field in VASP (again, by damped steps, as the Born charges had missed their sum rule), 2 runs (97 to 102 atoms): 2,778 to 3,059 s each on 16 vCPUs (AMD EPYC, Intel Xeon)."]}